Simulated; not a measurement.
{"material": "amorphous SiO₂/largely crystalline HfO₂ with an oxide layer of 75% V and 25% Ca", "family": "dipole layers between amorphous silica and largely crystalline hafnia", "design": {"dopant": "Ca", "codopant": "V", "share": 75}, "added_cations_1e14_per_cm2": {"Ca": 1.81, "V": 5.44}, "method": "Learned potentials made this structure. NEP89 quenched the two films, and PET-MAD relaxed them, and then, with every mass set to 25 u, melted the middle of the stack at 5000 K, held it at 3200 K for 4.5 ps, cooled it to 1400 K in 9 ps and then to 100 K, and relaxed it. r²SCAN at 500 eV (PAW, Γ point, dipole correction) then relaxed it for up to 12 steps, towards 0.12 eV/Å. Atoms tagged 0 stayed where the potentials put them, and those tagged 2 moved as one body. The undoped stacks' and crystalline oxides' values were calculated beforehand in the DFT code, with the same PAW files. A threshold shift is the vacuum step of a blank, which is the same stack with a layer of HfO₂, less this stack's.", "check_against_measurements": "This method missed its check: for six elements, differences between mean shifts were 0.32 V off, where 0.25 was allowed and predicting no change gives 0.44. That supports a large change's direction, and not its size. The other quantities are unchecked. No measured shift was compared for Ca. No measured shift was compared for V.", "limits": "There is no silicon channel, gate metal or fixed charge, and the layer was put at the interface by hand. The potentials have no explicit long-range electrostatics. PET-MAD's energies favour large dipoles more than r²SCAN's do, so it probably exaggerates differences between layers. The slab's free faces can set its gap. The melt's height is fixed by an assumed volume for each oxide, which the added thickness mostly repeats.", "note": "This is one small glass. Its step scatters from glass to glass by 0.6 to 1.2 V, depending on the layer, so only the mean of many is a prediction. A state's shares are as the DFT code divides it among the atoms, and another division would give other shares.", "zero_of_the_shifts": "The blank only adds HfO₂ to HfO₂, which should shift nothing, yet its vacuum step lies 0.26 ± 0.05 V from that of the stack with no layer, for an unknown cause. So the zero of these shifts is unsure by about that much, and those from the blank were mostly more negative than the measured ones.", "threshold_shift_of_all_cells_V": {"mean": -0.392, "standard_error": 0.072, "cells": 125, "mean_from_the_stack_with_no_layer": -0.116}, "r2SCAN": {"vacuum_step_hafnia_less_silica_eV": -2.41, "slab_gap_eV": 1.478, "highest_filled_state_shares": {"O": 0.96, "Si": 0.04, "Hf": 0.0, "V": 0.0, "Ca": 0.0}, "lowest_empty_state_shares": {"O": 0.23, "Si": 0.0, "Hf": 0.02, "V": 0.75, "Ca": 0.0}, "threshold_shift_V": 1.662, "largest_force_left_eV_per_angstrom": 0.114, "dopants": {"Ca": {"effective_coordination_number": 4.58, "oxygen_bond_angstrom": 2.334, "share_of_its_oxygens_on_Si": 0.2, "share_of_its_oxygens_on_Hf": 0.5}, "V": {"effective_coordination_number": 3.92, "oxygen_bond_angstrom": 1.728, "share_of_its_oxygens_on_Si": 0.0, "share_of_its_oxygens_on_Hf": 0.73}}, "Si_O_Si_bridges": 48, "oxygens_on_one_Si": 1, "O_O_bonds": 0}, "structure_from_the_learned_potentials": {"cell_angstrom": [10.5, 10.5, 30.0], "elements": "O Si Si O Si Si O O O O O O O O Si Si O Si O O Si O Si O O O O O O O O O Si Si Si Si O Si O O O O O O O O O Si Si Si O O Si O Si Si Si O O Si O Si O O O O O O O O Si O O O O Hf O Hf Hf O O Hf O O Hf O O O O O O O O O Hf O O O O Hf Hf O Hf Hf Hf O O Hf O Hf O O Hf Hf Hf O Hf O Hf Hf O Hf O O O O O O O O O O O O Hf O O Hf O O Hf Hf O O O O O O O V O Ca O O O O O V O O Ca V O V O V V O O", "tags": "0011110101001001111010101000011110000011100111111000010001011110000010012121122121112112222211121212122112222122222112121111111221211112222112121111111111111111111111111", "positions_angstrom": [[3.792, 8.636, 7.833], [7.759, 6.128, 6.1], [9.879, 0.939, 9.509], [5.351, 9.478, 12.386], [10.426, 8.71, 9.035], [1.76, 9.883, 10.977], [2.529, 9.743, 5.904], [4.033, 5.248, 10.017], [0.84, 8.974, 7.707], [9.632, 7.325, 9.159], [9.82, 1.981, 8.236], [0.315, 0.647, 6.216], [0.898, 8.664, 10.326], [5.934, 2.507, 5.81], [5.158, 8.145, 8.574], [5.834, 0.486, 11.977], [8.064, 3.408, 12.014], [3.175, 1.194, 9.255], [4.631, 1.556, 12.287], [5.305, 6.587, 8.192], [0.922, 1.25, 13.187], [7.894, 6.068, 7.711], [4.736, 5.336, 11.476], [7.062, 10.428, 5.764], [6.52, 3.048, 9.857], [6.581, 5.103, 5.652], [7.075, 1.338, 7.962], [5.059, 8.904, 5.527], [7.426, 7.683, 5.691], [5.003, 8.299, 10.147], [2.824, 8.668, 11.874], [6.161, 0.504, 10.388], [7.41, 4.127, 10.708], [0.003, 4.905, 6.239], [1.467, 10.311, 6.989], [2.9, 5.617, 6.033], [6.392, 8.9, 7.832], [5.436, 4.038, 6.117], [3.996, 4.102, 12.262], [4.531, 6.786, 12.193], [8.797, 1.454, 10.581], [0.161, 3.307, 6.086], [8.515, 2.015, 5.913], [6.335, 5.186, 11.298], [1.15, 10.281, 12.489], [0.793, 0.726, 10.269], [3.101, 2.5, 10.261], [8.506, 1.849, 12.114], [6.1, 1.605, 9.204], [7.073, 1.446, 6.343], [10.377, 5.223, 7.838], [4.625, 1.343, 8.541], [3.629, 8.592, 6.197], [8.588, 4.916, 9.889], [6.535, 8.962, 6.193], [9.963, 1.967, 6.616], [4.356, 5.309, 8.457], [2.064, 2.295, 12.678], [9.2, 5.596, 5.518], [3.447, 2.603, 11.864], [3.14, 10.431, 10.275], [4.403, 8.346, 11.654], [9.387, 9.952, 9.043], [1.372, 5.433, 5.565], [4.016, 4.548, 5.446], [2.956, 5.472, 7.659], [5.168, 4.098, 7.733], [2.117, 0.875, 8.062], [9.877, 1.727, 12.978], [3.246, 7.139, 5.625], [9.157, 5.873, 8.691], [7.249, 0.956, 12.687], [4.282, 7.435, 24.554], [4.004, 9.682, 17.512], [0.785, 10.249, 24.509], [6.346, 0.065, 20.52], [1.055, 6.211, 20.076], [0.784, 3.63, 23.019], [4.285, 8.881, 23.032], [4.37, 3.9, 20.876], [6.037, 5.044, 22.537], [4.417, 8.055, 19.201], [9.484, 1.601, 18.866], [4.63, 1.816, 17.492], [4.284, 3.629, 23.021], [4.21, 7.217, 17.23], [1.647, 9.051, 16.207], [6.036, 10.294, 22.547], [0.784, 4.995, 24.494], [7.782, 10.249, 24.508], [7.786, 4.996, 24.494], [2.535, 5.043, 22.538], [8.052, 7.907, 16.896], [6.143, 7.186, 20.096], [2.282, 10.269, 20.346], [7.782, 2.191, 24.55], [3.984, 6.229, 19.874], [7.782, 7.436, 24.553], [2.655, 3.784, 18.832], [6.033, 6.291, 24.124], [7.008, 4.693, 16.999], [4.282, 2.189, 24.552], [0.784, 8.883, 23.034], [0.72, 0.463, 16.606], [1.006, 2.407, 19.18], [2.535, 2.514, 22.737], [9.534, 7.768, 22.742], [7.784, 8.882, 23.033], [9.533, 10.295, 22.552], [6.009, 5.153, 20.251], [6.033, 7.768, 22.741], [2.534, 10.296, 22.55], [9.533, 6.29, 24.124], [9.532, 1.048, 24.133], [2.534, 6.291, 24.124], [0.618, 9.066, 20.914], [9.648, 4.988, 20.333], [0.784, 2.191, 24.549], [9.5, 0.07, 20.466], [6.034, 1.044, 24.131], [7.778, 4.257, 20.806], [0.479, 7.897, 19.163], [10.204, 4.077, 18.69], [4.294, 9.458, 20.764], [7.794, 9.098, 20.863], [7.398, 5.797, 18.532], [0.999, 2.334, 17.101], [9.533, 2.516, 22.738], [4.288, 10.247, 24.506], [9.248, 6.906, 19.931], [4.285, 4.995, 24.494], [3.261, 7.181, 14.902], [9.212, 0.453, 16.432], [2.947, 1.574, 19.651], [7.754, 7.884, 19.016], [9.535, 5.043, 22.537], [6.032, 2.516, 22.738], [7.783, 3.63, 23.02], [2.535, 7.769, 22.742], [5.315, 1.736, 19.999], [2.575, 4.988, 20.44], [2.534, 1.046, 24.132], [7.886, 1.161, 20.874], [0.784, 7.435, 24.553], [9.964, 7.636, 14.734], [3.735, 9.685, 14.846], [0.702, 1.126, 20.797], [6.091, 9.303, 18.722], [6.078, 0.05, 15.939], [8.427, 1.485, 17.543], [9.381, 9.226, 18.862], [1.468, 8.42, 13.768], [2.862, 4.901, 16.27], [7.025, 0.882, 18.294], [8.774, 5.398, 16.022], [5.554, 4.048, 18.51], [5.579, 5.293, 15.721], [5.502, 0.228, 17.384], [2.436, 8.461, 19.247], [0.824, 3.77, 20.918], [0.611, 4.53, 16.763], [9.325, 7.056, 16.164], [1.215, 0.118, 18.535], [3.326, 8.771, 16.076], [7.954, 2.944, 16.799], [4.004, 6.011, 15.968], [4.307, 2.653, 19.032], [1.145, 0.886, 14.726], [0.154, 6.922, 17.311]]}, "structure_after_r2SCAN": {"cell_angstrom": [10.5, 10.5, 30.0], "elements": "O Si Si O Si Si O O O O O O O O Si Si O Si O O Si O Si O O O O O O O O O Si Si Si Si O Si O O O O O O O O O Si Si Si O O Si O Si Si Si O O Si O Si O O O O O O O O Si O O O O Hf O Hf Hf O O Hf O O Hf O O O O O O O O O Hf O O O O Hf Hf O Hf Hf Hf O O Hf O Hf O O Hf Hf Hf O Hf O Hf Hf O Hf O O O O O O O O O O O O Hf O O Hf O O Hf Hf O O O O O O O V O Ca O O O O O V O O Ca V O V O V V O O", "tags": "0011110101001001111010101000011110000011100111111000010001011110000010012121122121112112222211121212122112222122222112121111111221211112222112121111111111111111111111111", "positions_angstrom": [[3.792, 8.636, 7.833], [7.759, 6.128, 6.1], [9.878, 0.956, 9.519], [5.368, 9.512, 12.396], [10.445, 8.714, 9.05], [1.752, 9.943, 11.006], [2.529, 9.743, 5.904], [4.031, 5.276, 10.018], [0.84, 8.974, 7.707], [9.653, 7.323, 9.174], [9.82, 1.981, 8.236], [0.315, 0.647, 6.216], [0.911, 8.713, 10.352], [5.934, 2.507, 5.81], [5.158, 8.145, 8.574], [5.839, 0.523, 11.974], [8.052, 3.445, 12.022], [3.174, 1.211, 9.25], [4.625, 1.587, 12.277], [5.305, 6.587, 8.192], [0.944, 1.388, 13.201], [7.894, 6.068, 7.711], [4.745, 5.383, 11.465], [7.062, 10.428, 5.764], [6.51, 3.064, 9.866], [6.581, 5.103, 5.652], [7.075, 1.338, 7.962], [5.059, 8.904, 5.527], [7.426, 7.683, 5.691], [4.994, 8.326, 10.148], [2.845, 8.742, 11.941], [6.17, 0.53, 10.391], [7.403, 4.151, 10.703], [0.003, 4.905, 6.239], [1.467, 10.311, 6.989], [2.9, 5.617, 6.033], [6.392, 8.9, 7.832], [5.436, 4.038, 6.117], [4.035, 4.14, 12.255], [4.534, 6.825, 12.198], [8.808, 1.487, 10.597], [0.161, 3.307, 6.086], [8.515, 2.015, 5.913], [6.344, 5.233, 11.279], [1.212, 10.408, 12.539], [0.786, 0.765, 10.3], [3.114, 2.533, 10.242], [8.508, 1.89, 12.123], [6.099, 1.62, 9.198], [7.073, 1.446, 6.343], [10.377, 5.223, 7.838], [4.625, 1.343, 8.541], [3.629, 8.592, 6.197], [8.594, 4.916, 9.891], [6.535, 8.962, 6.193], [9.963, 1.967, 6.616], [4.356, 5.309, 8.457], [2.065, 2.427, 12.652], [9.2, 5.596, 5.518], [3.467, 2.659, 11.838], [3.133, 10.472, 10.297], [4.411, 8.386, 11.658], [9.402, 9.959, 9.073], [1.372, 5.433, 5.565], [4.016, 4.548, 5.446], [2.956, 5.472, 7.659], [5.168, 4.098, 7.733], [2.117, 0.875, 8.062], [9.882, 1.807, 13.005], [3.246, 7.139, 5.625], [9.157, 5.873, 8.691], [7.25, 0.997, 12.692], [4.716, 7.907, 24.816], [4.469, 10.133, 17.734], [1.218, 10.722, 24.771], [6.76, 0.535, 20.795], [1.464, 6.682, 20.411], [1.218, 4.102, 23.281], [4.718, 9.353, 23.294], [4.796, 4.374, 21.133], [6.47, 5.517, 22.8], [4.812, 8.529, 19.439], [9.886, 2.106, 19.16], [5.039, 2.285, 17.775], [4.717, 4.101, 23.284], [4.568, 7.682, 17.458], [2.106, 9.552, 16.414], [6.47, 10.766, 22.81], [1.217, 5.467, 24.756], [8.216, 10.721, 24.771], [8.22, 5.468, 24.756], [2.968, 5.515, 22.8], [8.426, 8.502, 17.181], [6.536, 7.682, 20.386], [2.693, 10.734, 20.58], [8.215, 2.663, 24.812], [4.383, 6.692, 20.079], [8.215, 7.908, 24.815], [3.118, 4.234, 19.079], [6.467, 6.763, 24.386], [7.322, 5.157, 17.242], [4.716, 2.661, 24.814], [1.218, 9.355, 23.297], [1.122, 0.942, 16.753], [1.458, 2.858, 19.356], [2.968, 2.987, 22.999], [9.968, 8.24, 23.005], [8.218, 9.354, 23.295], [9.966, 10.767, 22.815], [6.427, 5.649, 20.498], [6.467, 8.24, 23.004], [2.967, 10.768, 22.812], [9.967, 6.762, 24.386], [9.966, 1.52, 24.396], [2.967, 6.763, 24.386], [1.042, 9.535, 21.167], [10.105, 5.435, 20.596], [1.218, 2.663, 24.811], [9.921, 0.549, 20.743], [6.467, 1.516, 24.393], [8.202, 4.765, 21.031], [0.877, 8.327, 19.434], [10.668, 4.563, 18.929], [4.702, 9.919, 21.015], [8.219, 9.565, 21.129], [7.675, 6.341, 18.715], [1.372, 2.82, 17.23], [9.967, 2.988, 23.001], [4.722, 10.719, 24.768], [9.631, 7.326, 20.155], [4.719, 5.467, 24.757], [3.704, 7.734, 15.088], [9.616, 0.917, 16.749], [3.385, 2.042, 19.936], [8.154, 8.371, 19.292], [9.968, 5.515, 22.799], [6.466, 2.988, 23.0], [8.216, 4.102, 23.282], [2.968, 8.241, 23.004], [5.746, 2.2, 20.293], [2.997, 5.442, 20.694], [2.967, 1.518, 24.394], [8.302, 1.627, 21.155], [1.218, 7.908, 24.815], [10.29, 8.158, 15.022], [4.192, 10.284, 15.081], [1.132, 1.592, 21.012], [6.506, 9.797, 18.988], [6.528, 0.567, 16.218], [8.849, 1.986, 17.832], [9.822, 9.692, 19.155], [1.752, 8.788, 13.995], [3.03, 5.524, 16.501], [7.445, 1.381, 18.573], [9.036, 5.948, 16.268], [5.974, 4.486, 18.788], [5.823, 5.683, 16.012], [5.925, 0.712, 17.653], [2.828, 8.947, 19.468], [1.274, 4.207, 21.164], [0.777, 4.967, 16.882], [9.646, 7.59, 16.441], [1.667, 0.684, 18.71], [3.778, 9.278, 16.232], [8.426, 3.476, 17.098], [4.294, 6.504, 16.206], [4.734, 3.125, 19.325], [1.229, 1.106, 14.764], [0.482, 7.41, 17.574]]}, "run_times": ["melt and quench of 2 cells with the learned potential PET-MAD, 64 runs (169 atoms): 3,159 to 12,857 s each on 4 vCPUs (AMD EPYC, Intel Xeon).", "r²SCAN relaxation, 128 runs (169 atoms): 112 to 1,063 s each on 16 vCPUs (AMD EPYC, Intel Xeon).", "HSE06 single point, 4 runs (169 atoms): 953 to 1,256 s each on 16 vCPUs (AMD EPYC, Intel Xeon)."]}